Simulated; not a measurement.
{"material": "amorphous SiO₂/largely crystalline HfO₂ with an oxide layer of 75% Ce and 25% V", "family": "dipole layers between amorphous silica and largely crystalline hafnia", "design": {"dopant": "V", "codopant": "Ce", "share": 75}, "added_cations_1e14_per_cm2": {"Ce": 5.44, "V": 1.81}, "method": "Learned potentials made this structure. NEP89 quenched the two films, and PET-MAD relaxed them, and then, with every mass set to 25 u, melted the middle of the stack at 5000 K, held it at 3200 K for 4.5 ps, cooled it to 1400 K in 9 ps and then to 100 K, and relaxed it. r²SCAN at 500 eV (PAW, Γ point, dipole correction) then relaxed it for up to 12 steps, towards 0.12 eV/Å. Atoms tagged 0 stayed where the potentials put them, and those tagged 2 moved as one body. The undoped stacks' and crystalline oxides' values were calculated beforehand in the DFT code, with the same PAW files. A threshold shift is the vacuum step of a blank, which is the same stack with a layer of HfO₂, less this stack's.", "check_against_measurements": "This method missed its check: for six elements, differences between mean shifts were 0.32 V off, where 0.25 was allowed and predicting no change gives 0.44. That supports a large change's direction, and not its size. The other quantities are unchecked. No measured shift was compared for Ce. No measured shift was compared for V.", "limits": "There is no silicon channel, gate metal or fixed charge, and the layer was put at the interface by hand. The potentials have no explicit long-range electrostatics. PET-MAD's energies favour large dipoles more than r²SCAN's do, so it probably exaggerates differences between layers. The slab's free faces can set its gap. The melt's height is fixed by an assumed volume for each oxide, which the added thickness mostly repeats.", "note": "This is one small glass. Its step scatters from glass to glass by 0.6 to 1.2 V, depending on the layer, so only the mean of many is a prediction. A state's shares are as the DFT code divides it among the atoms, and another division would give other shares.", "zero_of_the_shifts": "The blank only adds HfO₂ to HfO₂, which should shift nothing, yet its vacuum step lies 0.26 ± 0.05 V from that of the stack with no layer, for an unknown cause. So the zero of these shifts is unsure by about that much, and those from the blank were mostly more negative than the measured ones.", "threshold_shift_of_all_cells_V": {"mean": -0.461, "standard_error": 0.061, "cells": 122, "mean_from_the_stack_with_no_layer": -0.198}, "r2SCAN": {"vacuum_step_hafnia_less_silica_eV": -0.95, "slab_gap_eV": 1.231, "highest_filled_state_shares": {"O": 0.95, "Si": 0.0, "Hf": 0.05, "Ce": 0.0, "V": 0.0}, "lowest_empty_state_shares": {"O": 0.03, "Si": 0.0, "Hf": 0.0, "Ce": 0.97, "V": 0.0}, "threshold_shift_V": -0.221, "largest_force_left_eV_per_angstrom": 0.104, "dopants": {"Ce": {"effective_coordination_number": 4.64, "oxygen_bond_angstrom": 2.21, "share_of_its_oxygens_on_Si": 0.26, "share_of_its_oxygens_on_Hf": 0.48}, "V": {"effective_coordination_number": 4.2, "oxygen_bond_angstrom": 1.752, "share_of_its_oxygens_on_Si": 0.33, "share_of_its_oxygens_on_Hf": 0.33}}, "Si_O_Si_bridges": 41, "oxygens_on_one_Si": 14, "O_O_bonds": 0}, "structure_from_the_learned_potentials": {"cell_angstrom": [10.5, 10.5, 29.0], "elements": "O O O O O Si Si O O O O O O O Si O O Si O O O Si Si Si Si O O Si O O O Si O Si O O O O O O O Si O O O Si O Si O O Si Si O O Si O Si O O Si Si O O O Si O Si O O Si O Si Hf Hf Hf Hf Hf O O O O Hf O O Hf O Hf Hf Hf O O O O Hf O Hf O O O O O O O O O O O O O O O Hf Hf O Hf O Hf O O O Hf O Hf O O O O Hf O Hf O Hf Hf Hf O O O O O O O O O Hf Ce Ce O O O Ce O O O O Ce Ce O V O V O O O O O O O O Ce", "tags": "1110111100111110000111101000101100000110110110000100000100101100011000012121212121222121221112221112222122112112122122121111221111112122122122111111111111111111111111111", "positions_angstrom": [[10.338, 8.623, 13.998], [2.222, 7.373, 10.063], [2.162, 4.537, 9.759], [6.349, 4.383, 5.486], [6.743, 9.049, 8.918], [3.014, 7.277, 11.488], [2.089, 4.377, 11.359], [5.939, 5.694, 11.917], [3.03, 7.819, 5.838], [0.044, 4.913, 8.216], [10.476, 0.236, 9.724], [8.518, 3.026, 11.979], [6.344, 9.824, 12.658], [6.42, 0.176, 18.893], [9.862, 9.878, 13.108], [4.617, 9.996, 6.006], [5.6, 1.878, 5.492], [1.66, 4.864, 8.273], [2.139, 3.711, 7.24], [8.956, 9.425, 11.829], [7.448, 7.574, 11.01], [6.694, 9.659, 17.667], [2.409, 8.694, 9.13], [7.954, 4.515, 5.75], [6.768, 6.147, 10.592], [3.749, 8.804, 8.187], [10.024, 2.492, 7.172], [2.183, 3.877, 5.619], [7.867, 4.987, 10.366], [4.959, 3.397, 7.565], [9.81, 6.91, 11.9], [7.992, 3.385, 10.493], [3.728, 3.622, 5.19], [8.817, 10.15, 5.886], [9.662, 0.844, 5.154], [1.021, 2.878, 5.024], [1.15, 9.013, 8.185], [0.633, 0.103, 12.351], [6.276, 6.468, 9.055], [2.187, 6.271, 7.677], [8.867, 0.237, 14.084], [3.495, 1.974, 11.044], [5.723, 0.973, 7.965], [9.561, 8.308, 9.542], [2.381, 9.834, 10.297], [6.803, 7.678, 8.037], [1.872, 5.429, 5.211], [10.202, 9.527, 8.669], [5.679, 7.827, 6.868], [1.909, 1.724, 10.779], [5.149, 3.364, 5.938], [10.038, 2.383, 5.544], [9.385, 9.998, 7.387], [8.171, 4.303, 7.366], [5.798, 0.552, 6.383], [4.079, 2.38, 9.598], [9.48, 3.697, 8.114], [8.848, 3.365, 5.004], [6.64, 2.698, 9.815], [4.233, 8.568, 6.673], [9.03, 8.005, 11.052], [9.198, 2.98, 9.503], [7.244, 10.468, 6.003], [8.555, 5.945, 5.234], [9.135, 7.288, 5.953], [3.271, 3.35, 11.958], [5.426, 2.396, 8.75], [8.223, 7.359, 7.312], [0.26, 7.228, 6.13], [1.817, 6.752, 6.166], [8.934, 8.699, 5.151], [1.161, 0.32, 10.829], [1.073, 1.348, 23.56], [2.744, 8.393, 19.854], [3.668, 3.098, 22.475], [10.011, 8.392, 19.889], [8.916, 6.598, 22.452], [1.073, 3.054, 19.935], [2.551, 4.847, 22.179], [3.752, 3.157, 20.242], [7.796, 4.849, 22.167], [2.478, 3.084, 18.395], [5.039, 3.102, 23.948], [7.481, 10.092, 23.985], [6.333, 1.346, 23.571], [5.41, 9.61, 16.636], [3.669, 6.6, 22.472], [4.995, 4.82, 19.813], [8.914, 10.098, 22.451], [2.225, 3.096, 23.996], [4.166, 4.409, 17.989], [6.602, 5.201, 18.545], [1.365, 4.886, 18.214], [6.333, 4.848, 23.568], [10.283, 3.098, 23.927], [1.077, 4.845, 23.562], [9.133, 10.181, 20.317], [3.978, 1.518, 18.09], [3.897, 6.558, 20.264], [5.078, 1.354, 21.99], [5.078, 8.348, 21.988], [7.482, 6.598, 23.983], [2.224, 6.598, 23.989], [9.64, 6.474, 16.017], [7.797, 8.347, 22.164], [10.325, 1.351, 21.97], [1.103, 9.735, 19.924], [6.249, 2.949, 19.804], [10.326, 8.352, 21.972], [7.839, 10.187, 16.567], [7.596, 7.561, 14.087], [6.335, 8.345, 23.567], [9.558, 6.794, 13.977], [7.481, 3.099, 23.985], [1.077, 8.349, 23.559], [1.172, 7.04, 19.708], [3.666, 10.101, 22.471], [5.037, 10.101, 23.943], [9.824, 7.888, 17.968], [2.222, 10.099, 23.992], [5.728, 4.397, 16.666], [9.158, 6.553, 20.354], [5.018, 1.248, 19.778], [2.703, 8.621, 17.926], [10.284, 6.599, 23.926], [5.037, 6.6, 23.948], [9.124, 3.222, 20.364], [8.191, 6.546, 17.518], [3.829, 10.107, 20.349], [6.328, 5.928, 13.886], [6.872, 5.922, 16.041], [0.015, 4.875, 19.832], [8.914, 3.099, 22.452], [0.082, 1.188, 19.77], [2.55, 1.35, 22.177], [10.326, 4.846, 21.974], [7.06, 2.988, 16.858], [2.552, 8.352, 22.178], [5.076, 4.853, 21.989], [9.148, 4.845, 18.297], [10.281, 10.104, 23.925], [7.797, 1.347, 22.174], [8.289, 5.051, 13.62], [7.909, 3.232, 18.709], [9.527, 1.082, 16.049], [5.638, 9.61, 10.716], [3.976, 10.064, 14.463], [2.338, 8.386, 15.486], [1.439, 1.272, 18.197], [1.16, 6.866, 17.132], [4.413, 0.787, 11.569], [4.903, 7.528, 14.281], [2.683, 5.762, 12.026], [7.145, 8.162, 18.103], [2.491, 4.172, 14.613], [2.796, 0.05, 16.752], [0.648, 3.895, 11.908], [9.706, 3.92, 13.145], [9.248, 1.7, 18.239], [3.421, 8.495, 14.231], [2.517, 8.199, 12.744], [0.831, 0.207, 15.855], [2.479, 2.895, 16.183], [9.963, 2.797, 14.311], [4.497, 7.843, 11.141], [5.002, 4.561, 14.763], [2.419, 5.774, 15.732], [0.32, 5.176, 13.936], [6.531, 9.458, 14.619]]}, "structure_after_r2SCAN": {"cell_angstrom": [10.5, 10.5, 29.0], "elements": "O O O O O Si Si O O O O O O O Si O O Si O O O Si Si Si Si O O Si O O O Si O Si O O O O O O O Si O O O Si O Si O O Si Si O O Si O Si O O Si Si O O O Si O Si O O Si O Si Hf Hf Hf Hf Hf O O O O Hf O O Hf O Hf Hf Hf O O O O Hf O Hf O O O O O O O O O O O O O O O Hf Hf O Hf O Hf O O O Hf O Hf O O O O Hf O Hf O Hf Hf Hf O O O O O O O O O Hf Ce Ce O O O Ce O O O O Ce Ce O V O V O O O O O O O O Ce", "tags": "1110111100111110000111101000101100000110110110000100000100101100011000012121212121222121221112221112222122112112122122121111221111112122122122111111111111111111111111111", "positions_angstrom": [[10.534, 8.662, 13.948], [2.205, 7.43, 10.083], [2.233, 4.574, 9.736], [6.349, 4.383, 5.486], [6.744, 9.058, 8.903], [3.074, 7.316, 11.455], [2.095, 4.438, 11.326], [5.991, 5.728, 11.91], [3.03, 7.819, 5.838], [0.044, 4.913, 8.216], [10.496, 0.244, 9.708], [8.533, 3.06, 11.982], [6.451, 9.886, 12.519], [6.749, 0.29, 18.775], [10.01, 9.89, 13.05], [4.617, 9.996, 6.006], [5.6, 1.878, 5.492], [1.66, 4.864, 8.273], [2.139, 3.711, 7.24], [9.083, 9.412, 11.808], [7.52, 7.574, 11.004], [6.952, 9.759, 17.552], [2.411, 8.719, 9.119], [7.954, 4.515, 5.75], [6.807, 6.169, 10.575], [3.749, 8.804, 8.187], [10.024, 2.492, 7.172], [2.183, 3.877, 5.619], [7.893, 4.998, 10.334], [4.959, 3.397, 7.565], [9.927, 6.912, 11.854], [8.017, 3.4, 10.489], [3.728, 3.622, 5.19], [8.817, 10.15, 5.886], [9.662, 0.844, 5.154], [1.021, 2.878, 5.024], [1.15, 9.013, 8.185], [0.751, 0.154, 12.305], [6.284, 6.482, 9.053], [2.187, 6.271, 7.677], [9.014, 0.261, 14.01], [3.502, 2.026, 11.045], [5.723, 0.973, 7.965], [9.568, 8.3, 9.512], [2.447, 9.907, 10.234], [6.803, 7.678, 8.037], [1.872, 5.429, 5.211], [10.202, 9.527, 8.669], [5.679, 7.827, 6.868], [1.929, 1.793, 10.707], [5.149, 3.364, 5.938], [10.038, 2.383, 5.544], [9.385, 9.998, 7.387], [8.171, 4.303, 7.366], [5.798, 0.552, 6.383], [4.129, 2.399, 9.618], [9.48, 3.697, 8.114], [8.848, 3.365, 5.004], [6.671, 2.701, 9.806], [4.233, 8.568, 6.673], [9.097, 7.993, 11.033], [9.216, 2.975, 9.504], [7.244, 10.468, 6.003], [8.555, 5.945, 5.234], [9.135, 7.288, 5.953], [3.26, 3.402, 11.962], [5.456, 2.41, 8.744], [8.223, 7.359, 7.312], [0.26, 7.228, 6.13], [1.817, 6.752, 6.166], [8.934, 8.699, 5.151], [1.212, 0.375, 10.767], [1.449, 1.476, 23.415], [3.131, 8.513, 19.728], [4.043, 3.227, 22.33], [10.369, 8.53, 19.759], [9.292, 6.726, 22.307], [1.432, 3.186, 19.804], [2.927, 4.975, 22.034], [4.111, 3.283, 20.107], [8.172, 4.977, 22.022], [2.834, 3.228, 18.289], [5.414, 3.231, 23.804], [7.856, 10.221, 23.84], [6.708, 1.475, 23.426], [5.661, 9.76, 16.526], [4.044, 6.728, 22.327], [5.36, 4.947, 19.698], [9.29, 10.226, 22.306], [2.6, 3.224, 23.851], [4.507, 4.548, 17.874], [6.968, 5.303, 18.437], [1.708, 5.011, 18.072], [6.709, 4.976, 23.424], [10.658, 3.226, 23.782], [1.453, 4.974, 23.417], [9.494, 10.32, 20.16], [4.354, 1.677, 17.934], [4.251, 6.688, 20.117], [5.453, 1.483, 21.845], [5.454, 8.477, 21.843], [7.857, 6.726, 23.838], [2.599, 6.727, 23.844], [9.927, 6.556, 15.951], [8.173, 8.476, 22.019], [10.7, 1.48, 21.825], [1.465, 9.857, 19.785], [6.604, 3.074, 19.664], [10.701, 8.48, 21.827], [8.09, 10.272, 16.451], [7.807, 7.679, 14.024], [6.71, 8.474, 23.422], [9.752, 6.831, 13.925], [7.857, 3.228, 23.84], [1.452, 8.477, 23.414], [1.521, 7.181, 19.497], [4.042, 10.23, 22.326], [5.413, 10.23, 23.798], [10.113, 8.061, 17.829], [2.598, 10.227, 23.848], [6.063, 4.486, 16.572], [9.511, 6.679, 20.188], [5.365, 1.387, 19.651], [3.061, 8.749, 17.805], [10.659, 6.728, 23.781], [5.413, 6.728, 23.803], [9.487, 3.329, 20.214], [8.482, 6.655, 17.45], [4.185, 10.239, 20.184], [6.517, 6.05, 13.832], [7.149, 6.039, 15.962], [0.36, 4.992, 19.693], [9.29, 3.227, 22.307], [0.453, 1.3, 19.659], [2.925, 1.479, 22.032], [10.701, 4.975, 21.829], [7.407, 3.078, 16.73], [2.928, 8.48, 22.034], [5.451, 4.981, 21.844], [9.5, 4.948, 18.161], [10.657, 10.232, 23.78], [8.172, 1.476, 22.029], [8.43, 5.132, 13.565], [8.27, 3.337, 18.581], [9.77, 1.154, 15.947], [5.6, 9.672, 10.642], [4.193, 10.197, 14.359], [2.569, 8.527, 15.435], [1.842, 1.385, 18.112], [1.457, 7.023, 17.036], [4.39, 0.84, 11.611], [5.102, 7.655, 14.202], [2.71, 5.811, 12.011], [7.376, 8.255, 17.973], [2.762, 4.284, 14.516], [3.123, 0.21, 16.676], [0.627, 3.952, 11.779], [9.789, 3.955, 13.086], [9.624, 1.806, 18.091], [3.631, 8.627, 14.165], [2.69, 8.29, 12.708], [1.137, 0.39, 15.754], [2.795, 3.0, 16.074], [10.043, 2.807, 14.231], [4.552, 7.828, 11.025], [5.251, 4.661, 14.713], [2.658, 5.937, 15.545], [0.469, 5.165, 13.882], [6.778, 9.595, 14.491]]}, "run_times": ["melt and quench of 2 cells with the learned potential PET-MAD, 64 runs (169 atoms): 2,076 to 7,426 s each on 4 vCPUs (AMD EPYC, Intel Xeon).", "r²SCAN relaxation, 126 runs (169 atoms): 527 to 4,284 s each on 16 vCPUs (AMD EPYC, Intel Xeon).", "HSE06 single point, 4 runs (169 atoms): 1,064 to 1,341 s each on 16 vCPUs (AMD EPYC, Intel Xeon).", "r²SCAN relaxation, with no result as it passed its time limit: 21,604 s on 16 vCPUs (Intel Xeon)."]}